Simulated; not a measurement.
{"formula": "CaLaFeCrO6", "space_group": "Pc", "property": "band gap and magnetic moments under pressure", "method": {"name": "r²SCAN+U (U = 2.5 eV on Fe and 1 eV on Cr), from cells of slightly less and more volume with the shape and atoms relaxed, at 0 K", "program": "dft", "known_error": "In our tests of r²SCAN on nine mostly stiff crystals without moments, the gap's dE/d ln V was on average 1.0 eV from the measured one and its dE/dP 7 meV per GPa, though a soft crystal's error per GPa can be many times that, and those tests say nothing of a magnet's slopes."}, "notes": ["The remaining notes are on the crystal's structure and ground state.", "In our tests on oxides, the gap in r²SCAN with a U missed measured ones by 0.5 eV on average, and was about as often too wide as too narrow.", "r²SCAN+U can choose the wrong magnetic order, or give one to a crystal that really has none."], "caution": "Some of these results are doubtful; see the notes after them.", "structure": {"cell": {"a": 5.451, "b": 5.467, "c": 9.368, "beta": 125.39}, "sites": [["Ca", "2a", 0, 0.2116, 0], ["La", "2a", 0.4827, 0.276, 0.4988], ["Fe", "2a", 0.2385, 0.252, 0.7492], ["Cr", "2a", 0.739, 0.249, 0.2488], ["O", "2a", 0.0549, 0.0301, 0.2865], ["O", "2a", 0.4151, 0.4623, 0.2087], ["O", "2a", 0.4957, 0.0224, 0.7173], ["O", "2a", 0.575, 0.2616, 0.0086], ["O", "2a", 0.9188, 0.2358, 0.4933], ["O", "2a", 0.9873, 0.4737, 0.7909]], "relaxed_in": "r²SCAN+U (U = 2.5 eV on Fe and 1 eV on Cr)", "starting_structure": "a calculated one from the Materials Project"}, "values": {"gap_slope_with_pressure_meV_per_GPa": -2.9, "gap_slope_with_log_volume_eV": 0.54, "least_direct_gap_slope_with_log_volume_eV": 0.57, "log_moment_slope_with_log_volume": 0.2, "hydrostatic_bulk_modulus_GPa": 186}, "ground_state": {"method": "r²SCAN+U", "program": "dft", "energy_above_hull_meV_per_atom": 30, "band_gap_eV": 0.92, "magnetic_order": "antiferromagnetic"}, "notes_on_the_results": {"notes": ["With 2% less and more volume (steps of 0.02 in ln V), and the shape and atoms relaxed, in the same magnetic order, the pressure changes by +3.88 and −3.55 GPa, which is a bulk modulus of 186 GPa. Each 1% of volume changes a by 0.29%, b by 0.37% and c by 0.32%, and the angles too.", "The r²SCAN+U gap changes by −13 meV when squeezed and by +9 meV when stretched, so dE/d ln V is 0.54 eV and dE/dP is −2.9 meV per GPa.", "The least direct gap changes by −13 meV when squeezed and by +9 meV when stretched, so its dE/d ln V is 0.57 eV and its dE/dP is −3.1 meV per GPa.", "The integral of the spin density's size, which is 0.68 μB per atom, changes by −0.39% when squeezed and by +0.41% when stretched, so d ln m/d ln V is 0.20.", "A slope of under 1 eV in the volume is within the method's error, so even its sign is unsure."]}, "run_times": {"this_property": ["r²SCAN+U relaxation in a fixed cell, 7 runs (40 atoms, 100 k-points, spin-polarised): from 3.8 min (4 steps) to 8.2 min (6 steps) on 16 vCPUs (AMD EPYC), summing to 44 min.", "r²SCAN+U single point with band energies, 3 runs (40 atoms, 100 k-points, bands at 55 k-points, spin-polarised): 1.9 to 2.2 min each on 16 vCPUs (AMD EPYC), summing to 6.2 min.", "Together these used 13 vCPU-hours."]}}